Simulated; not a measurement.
{"formula": "Ca2Pd6B", "space_group": "P4/mmm", "property": "orbital make-up of the electronic states", "method": {"name": "r²SCAN, with Löwdin's projections of the states", "program": "our DFT code", "known_error": "In our tests on 61 crystals, our DFT code and VASP agreed within 0.05 eV on a centre and 1 point on a share nine times in ten, but another choice of orbitals often changes a share by 10 to 60% of itself, and typically moves a centre by 0.1 eV, or by 0.3 for an early metal's d and 0.7 for a metal's p."}, "notes": ["Our DFT code projects the states on free atoms' orbitals, made orthogonal by Löwdin's method, and our own script averages over energy, so counts and shares are approximate.", "A shell's centre is the mean energy of the middle 80% of its filled states, over all its element's atoms, and its marks are the means around their 10% and 90% points. Its count includes its share of the bonds, so a formally empty shell has one too.", "Energies are from the Fermi level, and states are counted down to −12 eV, or −17 for B 2p. A shell may have gaps between its marks, so its centre is a mean and needn't be a level. Weight in a distant band can pull a mark far out, and the centre too.", "Densities of states are of both spins, and are converged to about 5%, except beside narrow peaks and in dips. Those at the Fermi level are averaged over about 0.1 eV, so beside a steep edge they take in its tail.", "The rest of the states lies in shells that aren't named, such as most elements' outer s, or in no orbital, as between the atoms. Most metals' empty p shells aren't projected on, so their neighbours' counts and shares take in part of that weight.", "The empty d shell of Ca is projected on for the shares, and not for the counts.", "The d shell of Ca is wide enough to take in part of the neighbours' states, so its weight at the Fermi level can be too high."], "structure": {"cell": {"a": 4.256, "c": 7.994}, "sites": [["Ca", "2g", 0, 0, 0.2598], ["Pd", "2e", 0, 0.5, 0.5], ["Pd", "2f", 0, 0.5, 0], ["Pd", "2h", 0.5, 0.5, 0.2604], ["B", "1c", 0.5, 0.5, 0]], "relaxed_in": "r²SCAN", "starting_structure": "a calculated one, made by putting other elements into a structure from the Materials Project or the Crystallography Open Database and relaxing it with the learned potential PET-OMat"}, "values": {"filled_shells": {"Pd 4d": {"electrons_per_atom": 9.4, "centre_eV": -2.84, "lower_mark_eV": -4.6, "upper_mark_eV": -1.3}, "B 2p": {"electrons_per_atom": 2.4, "centre_eV": -4.58, "lower_mark_eV": -6.2, "upper_mark_eV": -0.9}}, "states_at_the_fermi_level_per_eV_per_atom": 0.2, "mean_states_per_eV_per_atom_in_ranges_from_the_fermi_level": {"−1.5 to 0 eV": 0.68, "−0.3 to 0 eV": 0.23, "0 to 0.3 eV": 0.19, "0 to 1.5 eV": 0.27}, "shares_at_the_fermi_level_percent": {"Pd 4d": 29, "Ca 3d": 17, "B 2p": 15, "the rest": 39}, "states_at_the_fermi_level_per_eV_per_atom_of_its_element": {"Ca 3d": 0.15, "Pd 4d": 0.088, "B 2p": 0.28}}, "ground_state": {"method": "r²SCAN", "program": "our DFT code", "energy_above_hull_meV_per_atom": 64, "magnetic_order": "none"}, "notes_on_the_results": {"notes": ["Within 1.5 eV of the Fermi level the density of states, per eV and atom and averaged over about 0.1 eV, is highest (1.13) at −1.00 eV. Within 1.5 eV of the Fermi level it is lowest (0.16) at +0.35 eV.", "The remaining notes are on the crystal's structure and ground state.", "The crystal lies 64 meV per atom above another structure of this formula, one from Alexandria in space group Fm-3m."]}, "run_times": {"this_property": ["Our DFT code, r²SCAN single point with density of states, 2 runs (9 atoms, 320 k-points, 2,304-point k-mesh for the density of states): 18 to 22 s each on 16 vCPUs (Intel Xeon).", "Of these, the runs added for the analysis of the shells (methods run: r²SCAN) used 5.9 vCPU-minutes.", "Of these, the runs added for the analysis of the Fermi level (methods run: r²SCAN) used 4.8 vCPU-minutes.", "A calculation may also rest on runs that weren't added for it."]}}